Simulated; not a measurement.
{"formula": "Ag4S2F3", "space_group": "C2/c", "property": "relaxed structure and formation energy", "method": {"name": "r²SCAN", "program": "dft", "known_error": "On oxides and halides in our tests, it missed measured formation enthalpies by 0.07 eV per atom and volumes by 1% on average. Its competing phases and elements may have used any of our builds. Put on one zero, their energies agreed within 0.13 meV per atom in nine of ten, but about one magnetic run in fifty ended in another state."}, "notes": ["A learned potential took the relaxation's first steps, and DFT finished it. No distortion of lower symmetry was looked for, except any that an order of spins or orbitals brings, so the crystal may be unstable against one.", "The hull is built from a list of measured and predicted phases of these elements, in the same method. Most of those were relaxed by a learned potential and then loosely by DFT, which in a few left the potential's cell as it was.", "In our tests the cohesive energies of 22 transition metals missed by 0.4 eV per atom on average, and a compound carries its elements' errors in proportion.", "The states at the Fermi level are averaged over about 0.1 eV.", "A label such as Ag1 counts that element's sites, in the structure's order.", "The formation energy is relative to fcc Ag, orthorhombic S₈ and F₂ molecules.", "Our list of phases has no other structure of this formula, so none was compared.", "r²SCAN puts Cu's and Ag's filled d levels too high, so such a compound's gap is typically 1 to 2 eV too narrow, and can close."], "values": {"formation_energy_eV_per_atom": -0.82, "energy_above_hull_meV_per_atom": 15, "cohesive_energy_eV_per_atom": 3.04, "band_gap_eV": 0.0, "states_at_fermi_level_per_eV_per_atom": 0.26, "unenhanced_sommerfeld_coefficient_mJ_per_K2_per_mol_of_atoms": 0.61, "density_g_per_cm3": 6.38, "volume_Å3_per_atom": 15.98, "magnetic_order": "none", "dimensions_of_bonding": 3, "is_polar": false, "nearest_neighbours_Å": {"S–S": 2.05, "Ag–F": 2.29}, "neighbours": {"Ag1": "5 F at 2.29 to 2.62 Å, 1 S at 2.47 Å and 5 Ag at 3.08 to 3.18 Å [AgF₅S octahedron, uneven bonds, angles 75 to 106°]", "Ag2": "3 F (1 at 2.32, 1 at 2.45 and 1 at 2.65 Å), 3 S (1 at 2.52, 1 at 2.62 and 1 at 2.78 Å) and 3 Ag (1 at 3.13, 1 at 3.16 and 1 at 3.18 Å) [AgF₃S₃ octahedron, uneven bonds, angles 75 to 104°]", "S": "1 S at 2.05 Å and 4 Ag at 2.47 to 2.78 Å", "F1": "6 Ag (2 at 2.45, 2 at 2.47 and 2 at 2.54 Å)", "F2": "5 Ag at 2.29 to 2.65 Å"}, "lowest_mixture_of_other_formulas": [{"formula": "Ag3SF2", "space_group": "Immm", "share_of_atoms": 0.812, "formation_energy_eV_per_atom": -0.845, "structure_is_from": "Alexandria"}, {"formula": "AgS2", "space_group": "Pa-3", "share_of_atoms": 0.115, "formation_energy_eV_per_atom": -0.08, "structure_is_by_analogy": true}, {"formula": "SF6", "space_group": "P-3m1", "share_of_atoms": 0.073, "formation_energy_eV_per_atom": -1.915, "structure_is_from": "the Materials Project"}], "energy_above_that_mixture_meV_per_atom": 15}, "structure": {"cell": {"a": 14.749, "b": 5.418, "c": 7.23, "beta": 95.37}, "sites": [["Ag", "8f", 0.0588, 0.2178, 0.4449], ["Ag", "8f", 0.1546, 0.2877, 0.851], ["S", "8f", 0.2167, 0.1145, 0.5652], ["F", "4e", 0, 0.8523, 0.25], ["F", "8f", 0.0866, 0.363, 0.1225]], "relaxed_in": "r²SCAN", "before_relaxation": {"source": "a calculated one from the Alexandria database", "space_group": "C2/c", "cell": {"a": 14.843, "b": 5.643, "c": 7.28, "beta": 95.21}, "sites": [["Ag", "8f", 0.0595, 0.2205, 0.448], ["Ag", "8f", 0.1587, 0.2828, 0.8546], ["S", "8f", 0.2164, 0.1194, 0.565], ["F", "4e", 0, 0.8699, 0.25], ["F", "8f", 0.0864, 0.3664, 0.1186]]}}, "notes_on_the_results": {"notes": ["Through its 1 S and 5 F, Ag1 shares faces with 2 Ag, edges with 5 Ag, and corners with 9 Ag (Ag–F/S–Ag 119 to 162°). Through its 3 S and 3 F, Ag2 shares a face with 1 Ag, edges with 4 Ag, and corners with 11 Ag (Ag–S/F–Ag 112 to 151°).", "No lower state came from starting with parallel or opposed spins.", "It has no gap, as the valence and conduction bands overlap, by at least 0.64 eV."]}, "run_times": {"relaxation_and_ground_state": ["The learned potential PET-MAD, first guess at the structure, which DFT may not use (18 atoms): 12 s on 4 vCPUs (AMD EPYC).", "r²SCAN single point (18 atoms, 36 k-points, spin-polarised): 20 s on 4 vCPUs (AMD EPYC).", "r²SCAN single point, 10 runs (18 atoms): from 10 s (162 k-points, light settings) to 26 s (162 k-points, spin-polarised, light settings) on 16 vCPUs (AMD EPYC), summing to 3.1 min.", "r²SCAN relaxation (18 atoms, 162 k-points, 8 steps): 32 s on 16 vCPUs (AMD EPYC).", "r²SCAN single point with band energies, 3 runs (18 atoms, 162 k-points): from 11 s (bands at 15 k-points) to 18 s (bands at 225 k-points) on 16 vCPUs (AMD EPYC), summing to 46 s.", "Together these used 73 vCPU-minutes."]}}